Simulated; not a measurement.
{"material": "amorphous Hf₇₉Al₂₁ oxide", "family": "amorphous high-κ oxides", "design": {"base": "Hf", "second": "Al", "second_percent": 21, "third": null, "third_percent": 0, "fourth": null, "fourth_percent": 0, "nitrogen": 0}, "nominal_atomic_percent": {"Al": 7.25, "Hf": 27.29, "O": 65.46}, "method": "One cell of this glass, which learned potentials quenched from the melt and DFT then relaxed. One cell's values scatter about the glass's. Springs kept the hot anions from pairing. So fast a quench leaves more disorder than a real glass has, and the composition may really crystallise or unmix. VASP then calculated the cells in r²SCAN+rVV10 at one k-point, without spin. A cell counts as relaxed if no force is over 0.15 eV/Å. A learned potential proposes how the ions follow a strain or a field, and directions in which it slides are pinned. That can leave one cell's modulus a fifth too high. The moduli are Voigt's averages, an upper bound. Neighbours are counted within 1.32 times the cation's usual distance to its three nearest anions, and their means are over the cations. The mean bond length averages each kind of bond's median. The formation energy is from the elements' crystals and molecules, whose runs had their own cutoff and k-meshes, with no correction. The electrons' responses are plain r²SCAN's. The spectrum is of independent electrons on a finer mesh, with the empty bands raised by HSE06's shift. Tauc's line is fitted where α is 30,000 to 200,000 per cm, and no gap is given where it ends well below the cells' lowest transitions. The index is at 633 nm, from ε∞ in a finite field, with that spectrum's dispersion.", "check_against_measurements": {"summary": "Against measurements on dense films and bulk glasses of oxides and oxynitrides, this method's mean error, and its root-mean-square error in a change, were: density 1% low and 5% (45 cases); Young's modulus 18% low and 21% (29 cases); index 1% high and 3% (34 cases); dielectric constant κ 3% low and 37% (76 cases); Tauc gap 13% low and 23% (31 cases, and 1 with no value). Over amorphous materials of all sorts, they were 1% high and 2% for 50 bond lengths, and 1% high and 13% for 53 coordination numbers. No formation energy or thermal conductivity was compared.", "properties": {"density": {"bar": "met", "least_change_taken_as_resolved": "12%"}, "Young's modulus": {"bar": "missed, with an error in a change of 21% (23% among films), against a bar of 11% and 64% for predicting no change", "least_change_taken_as_resolved": "26%"}, "refractive index": {"bar": "missed, with an error in a change of 4.1% among films, against a bar of 3.5% and 19% for predicting no change", "least_change_taken_as_resolved": "7%"}, "dielectric constant κ": {"bar": "missed, with an error in a change of 37% (45% among films), against a bar of 15% and 90% for predicting no change", "least_change_taken_as_resolved": "57%"}, "Tauc gap": {"bar": "missed, with an error in a change of 23%, against a bar of 9% and 39% for predicting no change", "least_change_taken_as_resolved": "26%"}, "mean bond length": {"bar": "missed, with an error in a change of 2.7% among films, against a bar of 2% and 22% for predicting no change", "least_change_taken_as_resolved": "4%"}, "mean coordination number": {"bar": "missed, with an error in a change of 13% (15% among films), against a bar of 10% and 69% for predicting no change", "least_change_taken_as_resolved": "17%"}}}, "atoms_in_the_cell": {"Al": 8, "Hf": 27, "O": 66}, "density_g_per_cm3": 7.994, "youngs_modulus_gpa": 138.029, "mean_coordination": 5.943, "mean_bond_length_angstrom": 2.044, "formation_energy_ev_per_atom": -3.608, "static_dielectric_constant": 14.641, "refractive_index": 1.975, "tauc_gap_ev": 5.707, "bulk_modulus_gpa": 106.651, "shear_modulus_gpa": 53.737, "electronic_dielectric_constant": 3.799, "hse06_gap_between_levels_at_gamma_ev": 5.582, "failures": [], "structure_from_the_learned_potential": {"cubic_cell_side_angstrom": 10.832, "positions_angstrom": {"Al": [[4.789, 6.118, 0.668], [6.267, 3.627, 10.583], [8.025, 0.346, 7.308], [7.769, 4.214, 7.475], [3.818, 6.977, 8.049], [9.638, 6.729, 2.062], [5.935, 7.788, 9.592], [4.931, 3.547, 6.067]], "Hf": [[8.736, 2.261, 9.61], [7.524, 7.593, 7.15], [3.022, 0.846, 2.23], [2.327, 7.213, 2.161], [8.53, 3.916, 2.373], [1.073, 4.689, 8.535], [10.746, 1.629, 1.141], [10.309, 9.469, 6.33], [10.165, 2.607, 6.776], [5.466, 3.688, 3.131], [7.989, 8.555, 4.197], [5.163, 6.848, 4.139], [0.969, 3.075, 3.579], [5.47, 0.295, 5.018], [2.559, 5.538, 5.715], [2.886, 3.685, 0.572], [8.527, 9.603, 10.644], [2.3, 1.393, 5.955], [0.641, 8.138, 9.504], [10.294, 5.78, 5.289], [2.712, 8.747, 5.165], [5.535, 0.546, 8.941], [5.496, 9.466, 2.251], [8.457, 6.239, 10.025], [1.797, 1.194, 9.357], [3.355, 8.982, 10.419], [0.003, 9.464, 2.649]], "O": [[0.112, 6.184, 9.351], [3.722, 1.088, 8.704], [2.46, 8.048, 8.597], [8.975, 8.303, 2.465], [6.913, 9.747, 0.843], [3.745, 7.263, 6.227], [3.952, 10.367, 0.946], [9.41, 5.595, 3.469], [8.097, 0.185, 9.15], [9.032, 5.456, 0.991], [6.525, 7.804, 2.931], [4.605, 8.865, 4.229], [6.686, 3.544, 1.462], [8.293, 5.929, 7.969], [8.191, 2.325, 7.557], [9.293, 7.508, 5.74], [0.385, 7.321, 2.509], [6.561, 6.539, 10.781], [9.857, 9.717, 4.317], [5.155, 5.574, 2.44], [8.961, 2.566, 0.726], [7.255, 3.921, 3.854], [4.729, 4.441, 10.671], [9.646, 7.856, 10.807], [0.462, 2.068, 5.219], [2.855, 5.627, 1.067], [6.43, 1.99, 9.961], [1.119, 1.784, 7.577], [2.133, 1.537, 0.507], [0.939, 0.55, 2.554], [7.676, 8.186, 9.238], [9.671, 0.553, 6.697], [6.087, 4.096, 7.179], [1.067, 3.449, 1.587], [9.925, 2.601, 2.996], [6.233, 0.496, 7.053], [2.079, 3.382, 9.618], [5.66, 7.282, 7.903], [2.843, 5.494, 7.795], [1.125, 7.144, 5.698], [1.334, 10.078, 5.976], [4.001, 2.687, 1.929], [1.719, 10.101, 9.723], [5.404, 2.287, 4.874], [3.064, 6.781, 3.971], [10.233, 8.975, 8.26], [10.589, 1.358, 9.966], [2.032, 9.148, 3.247], [6.759, 7.199, 5.354], [4.792, 0.374, 3.109], [5.208, 9.469, 9.492], [6.958, 10.22, 3.965], [3.228, 3.146, 6.355], [8.017, 9.492, 6.541], [7.708, 4.175, 9.614], [2.616, 1.928, 3.978], [4.266, 7.085, 9.937], [9.885, 10.484, 1.084], [1.686, 8.21, 0.482], [0.707, 4.588, 6.585], [1.176, 4.906, 4.216], [4.555, 4.863, 4.875], [9.075, 4.283, 6.105], [10.154, 3.531, 8.649], [4.252, 7.901, 1.432], [3.686, 10.688, 5.793]]}}, "structure_relaxed_by_dft": {"cubic_cell_side_angstrom": 10.816, "positions_angstrom": {"Al": [[4.777, 6.106, 0.675], [6.256, 3.633, 10.57], [8.01, 0.353, 7.302], [7.762, 4.204, 7.438], [3.817, 6.966, 8.046], [9.629, 6.747, 2.016], [5.932, 7.767, 9.589], [4.916, 3.531, 6.065]], "Hf": [[8.716, 2.267, 9.595], [7.517, 7.582, 7.145], [3.018, 0.834, 2.231], [2.331, 7.198, 2.166], [8.512, 3.924, 2.365], [1.069, 4.663, 8.504], [10.716, 1.622, 1.139], [10.293, 9.448, 6.332], [10.145, 2.595, 6.748], [5.454, 3.671, 3.132], [7.984, 8.532, 4.191], [5.166, 6.834, 4.135], [0.965, 3.073, 3.568], [5.475, 0.278, 5.009], [2.56, 5.536, 5.707], [2.886, 3.667, 0.566], [8.527, 9.578, 10.621], [2.294, 1.383, 5.936], [0.646, 8.123, 9.506], [10.286, 5.783, 5.264], [2.72, 8.747, 5.163], [5.537, 0.536, 8.937], [5.497, 9.455, 2.25], [8.456, 6.215, 9.997], [1.777, 1.191, 9.341], [3.354, 8.975, 10.397], [0.009, 9.46, 2.656]], "O": [[0.12, 6.172, 9.31], [3.703, 1.03, 8.688], [2.467, 8.051, 8.584], [8.967, 8.316, 2.452], [6.917, 9.725, 0.839], [3.739, 7.262, 6.229], [3.954, 10.351, 0.95], [9.381, 5.625, 3.449], [8.063, 0.183, 9.139], [9.031, 5.442, 0.976], [6.524, 7.777, 2.917], [4.62, 8.854, 4.225], [6.669, 3.545, 1.463], [8.29, 5.91, 7.946], [8.167, 2.32, 7.534], [9.28, 7.507, 5.75], [0.387, 7.325, 2.517], [6.552, 6.517, 10.769], [9.842, 9.695, 4.329], [5.124, 5.561, 2.439], [8.938, 2.572, 0.722], [7.241, 3.937, 3.858], [4.715, 4.436, 10.653], [9.646, 7.821, 0.009], [0.459, 2.06, 5.199], [2.83, 5.606, 1.075], [6.399, 1.998, 9.95], [1.119, 1.811, 7.556], [2.124, 1.526, 0.505], [0.932, 0.565, 2.569], [7.68, 8.159, 9.234], [9.659, 0.548, 6.696], [6.074, 4.097, 7.167], [1.069, 3.44, 1.582], [9.904, 2.604, 2.983], [6.216, 0.493, 7.043], [2.081, 3.361, 9.594], [5.653, 7.27, 7.898], [2.833, 5.493, 7.786], [1.112, 7.151, 5.687], [1.329, 10.073, 5.978], [4.006, 2.668, 1.915], [1.694, 10.079, 9.735], [5.397, 2.277, 4.87], [3.064, 6.792, 3.982], [10.193, 8.977, 8.281], [10.562, 1.368, 9.942], [2.046, 9.158, 3.238], [6.751, 7.187, 5.351], [4.786, 0.376, 3.112], [5.222, 9.446, 9.497], [6.953, 10.195, 3.945], [3.217, 3.141, 6.351], [7.999, 9.484, 6.533], [7.694, 4.175, 9.604], [2.622, 1.938, 3.967], [4.255, 7.071, 9.93], [9.889, 10.463, 1.07], [1.692, 8.179, 0.482], [0.705, 4.593, 6.556], [1.182, 4.912, 4.194], [4.54, 4.85, 4.872], [9.064, 4.283, 6.076], [10.122, 3.531, 8.619], [4.249, 7.886, 1.435], [3.683, 10.665, 5.776]]}}, "run_times": ["melt and quench on the learned potential PET-MAD-S 1.6 (with VASP's single points, to correct its pressure), 5 runs (96 to 104 atoms): 5,261 to 7,841 s each on 4 vCPUs (AMD EPYC).", "r²SCAN+rVV10 relaxation in VASP, 6 runs (96 to 104 atoms): 256 to 1,187 s each on 16 vCPUs (AMD EPYC, Intel Xeon).", "r²SCAN response to a field in VASP, 4 runs (96 to 101 atoms): 725 to 1,864 s each on 16 vCPUs (AMD EPYC, Intel Xeon).", "r²SCAN+rVV10 force constants in VASP, 4 runs (96 to 101 atoms): 453 to 807 s each on 16 vCPUs (AMD EPYC, Intel Xeon).", "r²SCAN+rVV10 elastic constants in VASP, 5 runs (96 to 104 atoms): 769 to 1,351 s each on 16 vCPUs (AMD EPYC, Intel Xeon).", "HSE06 levels in VASP, 4 runs (96 to 101 atoms): 159 to 377 s each on 16 vCPUs (AMD EPYC, Intel Xeon).", "r²SCAN optical spectrum in VASP, 4 runs (96 to 101 atoms): 460 to 666 s each on 16 vCPUs (Intel Xeon).", "melt and quench on the learned potential PET-MAD-S 1.6 (96 atoms): 6,806 s on 4 vCPUs (AMD EPYC).", "r²SCAN+rVV10 elastic constants in VASP, with no result: 979 s on 16 vCPUs (AMD EPYC)."]}